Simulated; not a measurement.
{"formula": "CsPbCl3", "space_group": "Pm-3m", "property": "electronic permittivity and Born charges", "method": {"name": "HSE06 perturbation theory, with the ions held, on the structure from r²SCAN+rVV10", "program": "dft", "known_error": "In our tests of HSE06 on 19 crystals without moments, the electronic permittivity was typically 2% from the measured one, and at worst 35% too low."}, "notes": ["The indices and the reflectance, at normal incidence, hold well below the gap and above the vibrations, and the polarisability is by Clausius and Mossotti's relation.", "Tensors have x along a and y in the plane of a and b, and a Born tensor is that of the atom at its site's listed position, with a row for each direction of the field.", "The structure's stability wasn't tested in HSE06.", "The remaining notes are on the crystal's structure and ground state.", "A real form can lie above another if it is made at high pressure or temperature. DFT can also misrank two forms, as r²SCAN puts rutile above anatase, and hcp Co above bcc.", "Without spin–orbit coupling, the gap in r²SCAN+rVV10 of a halide of Tl or Pb is typically about 10% too narrow.", "With spin–orbit coupling a gap in r²SCAN+rVV10 is usually too narrow, so it needn't be nearer the real one than the gap without."], "caution": "Some of these results are doubtful; see the notes after them.", "structure": {"cell": {"a": 5.627}, "sites": [["Cs", "1a", 0, 0, 0], ["Pb", "1b", 0.5, 0.5, 0.5], ["Cl", "3c", 0, 0.5, 0.5]], "relaxed_in": "r²SCAN+rVV10", "starting_structure": "a calculated one from the Materials Project"}, "values": {"electronic_permittivity": 3.52, "refractive_index": 1.88, "principal_refractive_indices": [1.877, 1.877, 1.877], "birefringence": 0.0, "reflectance_below_the_gap": 0.093, "electronic_polarisability_Å3_per_formula_unit": 19.4, "electronic_permittivity_tensor": [[3.52, 0, 0], [0, 3.52, 0], [0, 0, 3.52]], "born_charges_e": [{"site": "Cs", "mean": 1.3}, {"site": "Pb", "mean": 3.9}, {"site": "Cl", "mean": -1.73, "tensor": [[-3.74, 0, 0], [0, -0.73, 0], [0, 0, -0.73]]}]}, "ground_state": {"method": "r²SCAN+rVV10", "program": "dft", "energy_above_hull_meV_per_atom": 27, "magnetic_order": "none"}, "notes_on_the_results": {"notes": ["Spin–orbit coupling more than halves the gap in r²SCAN+rVV10, so these values, which leave it out, may be far off.", "The remaining notes are on the crystal's structure and ground state.", "Another structure of this formula, one built by analogy with a form of CsPbBr₃, in space group Pnma, lies 17 meV per atom below the crystal."]}, "run_times": {"this_property": ["HSE06 single point (5 atoms, 32 k-points): 6 s on 16 vCPUs (Intel Xeon).", "HSE06 DFPT permittivity and Born charges with their ground state (5 atoms, 32 k-points, 384-point k-mesh for the field's response in a reduced basis, 800-point k-mesh for the sum of the electric susceptibility, 3×3×3 k-mesh for the exact exchange in that response): 6.5 min on 16 vCPUs (Intel Xeon).", "Together these used 1.7 vCPU-hours."]}}